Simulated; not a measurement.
{"formula": "MgMnCu4Ga2", "space_group": "P4/mmm", "property": "optical response and colour of a metal", "method": {"name": "r²SCAN", "program": "dft", "known_error": "In our tests on 21 metals, its reflectance near 633 nm missed the measured one by 4 percentage points in the median, but by 19 to 28 in copper, TiN and AuAl₂, and in an earlier test by 38 in VN."}, "notes": ["The spectrum is that of independent particles, without local fields or spin–orbit coupling. The free electrons' damping isn't calculated, but taken as 0.1 eV. The transitions between bands are smeared by 0.1 eV, and their lifetimes, which would smooth peaks and dips, are left out.", "A reflectance is a flat surface's at normal incidence, and the colour is that of its mirror reflection in daylight. They and ε are means over polarisations. The film is free-standing and has that mean ε, and the sunlight is AM1.5G. The sphere is far smaller than the wavelength, and a value for a range is a mean over photon energy. The dip is the lowest clear local minimum from 390 to 750 nm, and its place is only rough.", "r²SCAN puts the filled d bands of Cu too high, so any transitions from them begin too low, in a true metal by some tenths of an eV. These are the figures of the magnetic order that is given, and can change much with that order. The plasma energy and colour can be far off if the moments are false.", "The lowest plasmon is taken as the first energy at which ε₁ rises through zero with an ε₂ under 2, or under 5 if that zero is sharp. The strongest peak of energy loss can lie far higher. Over 8 eV ε₁ often grazes zero, so the plasmon can be many eV wide, and another zero could have counted. Its energy hasn't been tested against measurement.", "The remaining notes are on the crystal's structure and ground state.", "r²SCAN can give a metal moments that are too large, or that the real one lacks, and can choose the wrong order."], "values": {"unscreened_plasma_energy_of_free_electrons_eV": 6.39, "least_unscreened_plasma_energy_over_polarisations_eV": 5.85, "polarisation_of_plasmon_and_onset": "across c", "lowest_plasmon_eV": 14.23, "interband_onset_eV": null, "reflectance_percent": {"450 nm": 51, "550 nm": 49, "633 nm": 53, "650 nm": 54}, "permittivity_at_633_nm": {"ε1": -2.6, "ε2": 16}, "dip_in_reflectance": {"wavelength_nm": 530, "reflectance_percent": 49}, "interband_ε2": {"0.5 eV": 56, "0.75 eV": 30, "1 eV": 19, "1.25 eV": 17, "1.5 eV": 13, "2 eV": 15, "3 eV": 17, "5 eV": 7.0}, "plasmonic_quality_−ε1/ε2_at_633_nm": 0.17, "colour_CIELAB": {"L*": 76, "a*": 4, "b*": -1, "C*": 4}, "sunlight_absorbed_by_an_opaque_piece_percent": 36, "daylight_through_a_10_nm_film_percent": 29, "width_of_hyperbolic_range_eV": 0.0, "absorption_of_a_small_sphere_in_water_um2_per_um3": {"400 to 700 nm": 15, "700 to 1350 nm": 6.3}, "mean_interband_ε2_from_800_to_2500_nm": 24}, "structure": {"cell": {"a": 4.261, "c": 5.894}, "sites": [["Mg", "1a", 0, 0, 0], ["Mn", "1d", 0.5, 0.5, 0.5], ["Cu", "4i", 0, 0.5, 0.2595], ["Ga", "1b", 0, 0, 0.5], ["Ga", "1c", 0.5, 0.5, 0]], "relaxed_in": "r²SCAN", "starting_structure": "a calculated one from the Open Quantum Materials Database"}, "ground_state": {"method": "r²SCAN", "program": "dft", "energy_above_hull_meV_per_atom": 56, "magnetic_order": "ferromagnetic"}, "notes_on_the_results": {"notes": ["The free electrons' plasma energy is 6.39 eV (6.6 across c and 5.9 along c). The plasmon is given for light polarised across c, where the crystal conducts best. That polarisation's ε₁ first rises through zero at 2.17 eV, but with an ε₂ of 15 that is too damped to count as a plasmon. The lowest zero that is sharp, or has little loss, is the plasmon at 14.23 eV.", "Up to 8 eV, the mean ε₂ of the transitions between bands has a local peak of 17 at 3.1 eV. For light polarised across c, the ε₂ of the transitions between bands is already over 1 at 0.3 eV, the lowest energy that is looked at, so no onset is given. A clear window, in which it stays under 1 just above the plasmon, is looked for only where the plasmon lies under 5 eV.", "At 633 nm, depending on the polarisation, it reflects 51% across c and 57% along c, a contrast of 6 points.", "The absorption of a small sphere of it in water has no strong, clear peak between 0.5 and 5 eV, but rises to 75 μm² per μm³ by 5 eV. The sphere's plasmon needs ε₁ near −3.5 and a small ε₂.", "From 2.18 eV to 2.77 eV, ε₁ is negative for one polarisation and positive for another. But to count as hyperbolic it has to be larger in size than ε₂ in both, and no such range is 0.05 eV wide. Within that stretch it comes nearest at 2.28 eV, where ε is 1.2 + 15i across c and −1.1 + 14i along c."]}, "run_times": {"this_property": ["r²SCAN single point with independent-particle optics (8 atoms, 864 k-points, 106 bands, k·p interpolation between the k-points, spin-polarised): 4.8 min on 4 vCPUs (Intel Xeon)."]}}